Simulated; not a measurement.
{"formula": "Ba6RhTe2I3", "space_group": "C2/m", "property": "band gap", "method": {"name": "HSE06, without phonons or spin–orbit coupling", "program": "dft", "known_error": "In our tests HSE06 and r²SCAN disagreed on which magnets are half-metals, as on Co₂MnSi and Co₂FeSi, and we have no test of one spin's gap against measurement."}, "notes": ["HSE06 exaggerates a metal's splitting of the spins, and can make a half-metal of one that really has no such gap, or no moments.", "The calculation keeps the crystal's symmetry, so it could miss a gap that needs orbitals or charges to order, or atoms to pair.", "An atomic sphere holds only a third to three quarters of a 4d or 5d ion's spin.", "The remaining notes are on the crystal's structure and ground state.", "r²SCAN+rVV10 can give a metal moments that are too large, or that the real one lacks, and can choose the wrong order."], "caution": "Some of these results are doubtful; see the notes after them.", "values": {"band_gap_eV": 0.0, "gap_of_one_spin_eV": 1.65, "sizes_of_the_largest_moments_within_atomic_spheres_μB": {"Rh": 0.13}}, "structure": {"cell": {"a": 8.555, "b": 14.513, "c": 8.55, "beta": 109.68}, "sites": [["Ba", "4i", 0.2332, 0, 0.7634], ["Ba", "8j", 0.2161, 0.1476, 0.2086], ["Rh", "2a", 0, 0, 0], ["Te", "4g", 0, 0.3359, 0], ["I", "2d", 0, 0.5, 0.5], ["I", "4h", 0, 0.1851, 0.5]], "relaxed_in": "r²SCAN+rVV10", "starting_structure": "a calculated one from the Alexandria database"}, "ground_state": {"method": "r²SCAN+rVV10", "program": "dft", "energy_above_hull_meV_per_atom": 7, "band_gap_eV": 0.0, "band_gap_with_spin_orbit_eV": 0.0, "magnetic_order": "ferromagnetic"}, "notes_on_the_results": {"notes": ["The bands touch, cross or nearly do, so any gap is under 0.05 eV.", "The band edges aren't followed once the gap has closed, so how far the bands overlap or have crossed is unknown.", "It is a half-metal in HSE06: the minority spin has a gap of 1.65 eV, with the Fermi level about 1.5 eV above the gap's lower edge.", "In r²SCAN+rVV10 it isn't a half-metal.", "HSE06's run for the gap ends with other moments than the ground state's: the net moment per formula unit goes from 0.98 to 2.00 μB."]}, "run_times": {"this_property": ["HSE06 single point with band energies (12 atoms, 36 k-points, bands at 10 k-points, spin-polarised): 1.9 min on 32 vCPUs (Intel Xeon).", "PBEsol+U single point (12 atoms, 6 k-points, spin-polarised): 11 s on 4 vCPUs (Intel Xeon).", "HSE06 single point (12 atoms, 36 k-points, spin-polarised): 87 s on 32 vCPUs (Intel Xeon).", "Together these used 1.8 vCPU-hours."]}}